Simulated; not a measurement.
{"formula": "Li2PbGeS4", "space_group": "I-42m", "property": "the gap's shift by zero-point motion and by warming, and its slope", "method": {"name": "the gap with temperature, starting from the crystal as relaxed in r²SCAN", "program": "VASP 6.6.1; our DFT code; the learned potential PET-OMAD", "settings": {"functional": "r2SCAN"}, "run_in": "r²SCAN", "in_general": "Second-order perturbation theory (Allen, Heine and Cardona, non-adiabatic) shifts the ground state's band edges by PBEsol's or r²SCAN's harmonic phonons, corrected for long polar waves. Thermal expansion comes from a learned potential, which relaxes the crystal itself, and its effect from the ground state's method. Anharmonicity, spin–orbit coupling and excitons are omitted. PBE's zero-point shifts mostly lie within 25% of measured ones (Miglio and others, 2020), and slopes are usually too gentle. A run that names no functional takes r²SCAN where the tool allows that for the crystal, and otherwise PBEsol. In our tests on 15 crystals, r²SCAN's zero-point shifts were 40% over measured ones at the median. PBEsol's shifts are ABINIT's or Quantum ESPRESSO 7.5's, with our own pseudopotentials. r²SCAN's are VASP's, from displaced supercells. Our scripts join the sums and work out α, the expansion, supercells' force constants and, outside ABINIT, the longest waves."}, "values": {"zero-point_shift_of_the_gap_with_r²SCAN's_phonons_in_meV": null, "shift_of_the_gap_at_300_K_from_the_static_crystal's_with_r²SCAN's_phonons_in_meV": null, "change_of_the_gap_with_temperature_near_300_K_with_r²SCAN's_phonons_in_meV/K": null, "change_of_the_gap_with_temperature_near_300_K_at_a_fixed_lattice_with_r²SCAN's_phonons_in_meV/K": null, "zero-point_shift_of_the_gap_at_a_fixed_lattice_with_r²SCAN's_phonons_in_meV": null, "shift_of_the_gap_at_300_K_at_a_fixed_lattice_with_r²SCAN's_phonons_in_meV": null, "band_gap_at_300_K_with_r²SCAN's_phonons_in_eV": null, "Fröhlich_coupling_α_of_the_more_strongly_coupled_carrier_with_r²SCAN's_phonons": null}, "structure": {"cell": {"a": 6.523, "c": 7.871}, "sites": [["Li", "4d", 0, 0.5, 0.25], ["Pb", "2a", 0, 0, 0], ["Ge", "2b", 0, 0, 0.5], ["S", "8i", 0.197, 0.197, 0.3388]], "relaxed_in": "r²SCAN", "starting_structure": "a measured one from the Crystallography Open Database"}, "notes_on_the_results": {"notes": ["The gap with temperature, by the non-adiabatic theory of Allen, Heine and Cardona in VASP, with r²SCAN's electrons and harmonic phonons in the ground state's own cell: no result. In r²SCAN it has an imaginary phonon, of 1i meV, away from Γ, so there are no harmonic vibrations to average over. So soft a mode depends on the functional and the meshes, and needn't mean that the crystal distorts. That phonon's wave vector is (0.5, 0.5, 0), in the reciprocal axes of the printed cell."]}, "run_times": {"this_calculation": ["Our DFT code, r²SCAN single point (8 atoms, 5×5×5 k-mesh): 6 s on 4 vCPUs (Intel Xeon).", "Our DFT code, r²SCAN DFPT permittivity and Born charges with their ground state (8 atoms, 5×5×5 k-mesh, 6×6×6 k-mesh for the field's response in a reduced basis): 1.7 min on 16 vCPUs (AMD EPYC).", "The learned potential PET-OMAD, relaxation, and quasi-harmonic phonons in supercells (8-atom unit cell): 2.2 min on 4 vCPUs (AMD EPYC)."]}}